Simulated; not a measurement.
{"about": "The threshold displacement energy is the least kinetic energy that one atom of a crystal has to be given for a defect to be left behind. It decides which ions and electrons damage the crystal in plasma etching, ion implantation and electron microscopy, and it depends strongly on the direction of the kick.", "case": "O, bonded to 4 Hf, in HfO2 (monoclinic baddeleyite structure), kicked in one direction (about 3° off the line of one of its bonds, towards that neighbour, 3° from pointing at a bonded neighbour)", "series": ["Displacing O, bonded to 4 Hf, in HfO2 (monoclinic baddeleyite structure), as the kick's direction (indexed in axes of about 5.1, 5.2 and 5.3 Å, with β = 99°) changes", "Displacing an atom X, bonded to 4 A, in crystals AX2 of the monoclinic baddeleyite structure, with the kick's direction fixed (about 3° off the line of one of its bonds, towards that neighbour, 3° from pointing at a bonded neighbour), as the crystal changes"], "method": "Born–Oppenheimer molecular dynamics in r²SCAN, in VASP (plane waves to 400 eV, the PAW files Hf_pv, O_GW_new, the Γ point alone, no spin, and Gaussian smearing of 0.1 eV), in a cell of 192 atoms at the lattice constants of r²SCAN. One atom of the relaxed crystal is given the kick, and our own velocity Verlet integrator moves the atoms on VASP's forces. Friction on the half of the atoms that lie farthest from the kick stands in for the rest of the crystal. A trajectory ends once every atom is back on a site of its own element, though not necessarily its first one, or once the damage has stopped changing. What is left is then relaxed, and counts as damage if an atom is still out of place and the cell lies over 0.5 eV above the perfect one. The kick is raised in strides of 20%, or more while no atom gets far, and the first stride that leaves damage is halved. Where an atom first went over 1.8 bonds and came back, at under two thirds of the threshold, the kicks 9.5% on either side are tried too.", "limits": "The nuclei are classical and start at rest, with no thermal or zero-point motion, which would blur the threshold. The electrons stay in their lowest state without spin, so excited states and doping play no part. The cell as a whole is neutral, though a vacancy and an interstitial in it can take opposite charges. Damage counts as lasting if it's still there at the end, however small the barrier to its healing, so much of it may not survive at room temperature. A stronger kick doesn't always leave more damage, and a narrow window of damage can be missed between the kicks that were tried, or below them.", "tests_of_the_method": "The cell's size, the friction and the rules for ending a trajectory were tested without DFT, on 180 thresholds in eight classical models of Si, diamond, SiC, GaN, CdTe, quartz and MgO, against longer runs in cells of about 4,000 atoms with no friction, and with the damage relaxed in both. Of the thresholds for any damage, 60% were the same and 86% within 20%, but 8% differed by over a factor of 1.5, and those for a vacancy and an interstitial did about as well. In the same models a search in steps of 9.5% found a lower window of damage in a tenth of the cases, a median 30% lower. The PAW files' errors at short range are from two free atoms' energy in r²SCAN, in VASP at 400 eV, less that with all electrons, in PySCF. Of 24 relaxed vacancy–interstitial pairs that were drawn at random (in Al2O3, AlN, GaAs, Ge, MgO, Si3N4, SiC, SiGe, SiO2), and run for 0.5 ps at about 250 K, 24 lasted. ", "lab_check": "In oxides this method missed its check against measurements. It sets r²SCAN's least threshold for a vacancy and an interstitial, over 10 to 16 directions, against one study's least threshold for each atom, as measured by irradiation with electrons: Al in Al2O3, 16.4 against 18 eV (−9%, Radiation Effects 74, 181 (1983)); O in Al2O3, 21.6 against 76 eV (−72%, Radiation Effects 74, 181 (1983)); O in MgO, 19.7 against 49 eV (−60%, J. Chem. Phys. 90, 807 (1989)). Other measurements for O in Al2O3 run from 40 to 90 eV. The median error is 60%, against a pass mark of 25%. Of the 3 pairs whose measured values differ by a factor of 1.5 or more, 3 are in the right order, against a mark of 80%, and the error in their log ratios is 81% of those ratios' size, against a mark of 50%. That is 3 of the 6 atoms that were planned, and the rest were left out for their cost and their little use in chips. Our damage may be among any element and has to last only a picosecond or less, whereas a measurement is put down to one element, and sees only defects that last far longer. The cause of the miss isn't known. These lowest pairs were each run for 0.5 ps at about 280 K and at 890 K. That of O in Al2O3 healed in one of its two runs, but the next lowest, at 23.7 eV, lasted, as did the other two.", "crystal_in_r²SCAN": {"name": "HfO2 (monoclinic baddeleyite structure)", "axes_in_which_directions_are_indexed_Å": {"a": [5.091, 0.0, -0.01], "b": [0.0, 5.159, 0.0], "c": [-0.857, 0.0, 5.198]}, "volume_per_atom_Å³": 11.37, "masses_Da": {"Hf": 178.49, "O": 16.0}, "shortest_distance_between_the_supercell's_images_Å": 13.4, "the_struck_atom's_bonds_Å": {"Hf": [2.13, 2.15, 2.23, 2.24]}, "the_struck_atom's_Bader_charge": -1.35, "mean_Bader_charges": {"Hf": 2.63, "O": -1.32}}, "direction": {"name": "about 3° off the line of one of its bonds, towards that neighbour, 3° from pointing at a bonded neighbour", "unit_vector": [0.254, -0.714, 0.652], "atoms_near_its_line": [{"element": "O", "ahead_Å": 1.52, "aside_Å": 2.06}, {"element": "Hf", "ahead_Å": 2.13, "aside_Å": 0.11}, {"element": "O", "ahead_Å": 3.04, "aside_Å": 1.83}, {"element": "O", "ahead_Å": 3.16, "aside_Å": 1.79}, {"element": "O", "ahead_Å": 4.0, "aside_Å": 1.08}]}, "threshold_displacement_energy_in_r²SCAN": {"for_any_lasting_damage": {"eV": 34.2, "between_eV": [32.6, 35.7]}, "for_a_vacancy_and_an_interstitial": {"eV": 34.2, "between_eV": [32.6, 35.7]}, "about": "Each is the middle of the two kicks that it lies between. The second needs an empty site: one that is left over when as many sites as possible are each given an atom of their own, within 0.8 of their shortest bond, or 0.65 for an atom of another element that has a nearer site. The second is usually sought up to three times the first, or 153 eV. The first also counts switched bonds and swapped atoms, if they cost over 0.5 eV. Either counts damage among any of the crystal's elements, and not only the struck one."}, "kicks_tried_in_r²SCAN": [{"kick_eV": 11.9, "outcome": "no damage: the crystal healed", "farthest_move_of_the_struck_atom_Å": 1.23, "most_kinetic_energy_of_another_atom_eV": 2.3, "fs": 101, "steps": 45, "drift_in_energy_as_percent_of_the_kick": 1.4}, {"kick_eV": 17.2, "outcome": "no damage: the crystal healed", "farthest_move_of_the_struck_atom_Å": 1.79, "most_kinetic_energy_of_another_atom_eV": 3.7, "fs": 116, "steps": 57, "drift_in_energy_as_percent_of_the_kick": 1.1}, {"kick_eV": 20.6, "outcome": "no damage: the crystal healed", "farthest_move_of_the_struck_atom_Å": 2.17, "most_kinetic_energy_of_another_atom_eV": 4.6, "fs": 128, "steps": 67, "drift_in_energy_as_percent_of_the_kick": 1.4}, {"kick_eV": 24.8, "outcome": "no damage: the crystal healed, after 2 O atoms had changed places", "farthest_move_of_the_struck_atom_Å": 2.79, "most_kinetic_energy_of_another_atom_eV": 5.8, "fs": 275, "steps": 109, "drift_in_energy_as_percent_of_the_kick": 1.3}, {"kick_eV": 29.7, "outcome": "no damage: the crystal healed, after 2 O atoms had changed places", "farthest_move_of_the_struck_atom_Å": 3.58, "most_kinetic_energy_of_another_atom_eV": 7.1, "fs": 187, "steps": 101, "drift_in_energy_as_percent_of_the_kick": 0.7}, {"kick_eV": 32.6, "outcome": "no damage: the crystal healed, after 2 O atoms had changed places", "farthest_move_of_the_struck_atom_Å": 3.77, "most_kinetic_energy_of_another_atom_eV": 7.9, "fs": 234, "steps": 116, "drift_in_energy_as_percent_of_the_kick": 0.6}, {"kick_eV": 35.7, "outcome": "damage (empty sites: 1 O; atoms between sites or sharing one: 2 O)", "farthest_move_of_the_struck_atom_Å": 4.66, "most_kinetic_energy_of_another_atom_eV": 8.8, "stored_energy_eV": 4.92, "fs": 676, "steps": 235, "drift_in_energy_as_percent_of_the_kick": 0.8}], "course_of_the_weakest_damaging_kick_in_r²SCAN": {"kick_eV": 35.7, "columns": ["fs", "the struck atom's distance from its site, Å", "its kinetic energy, eV", "the cell's potential energy, eV"], "rows": [[2.71, 0.55, 30.72, 4.89], [3.81, 0.75, 22.47, 12.98], [5.58, 0.96, 2.66, 31.67], [8.49, 0.8, 16.21, 10.94], [12.57, 0.25, 25.32, 0.93], [18.44, 0.91, 19.62, 7.6], [27.86, 2.1, 10.69, 13.06], [41.82, 3.41, 4.92, 21.39], [62.64, 4.46, 1.13, 23.04], [93.02, 4.27, 0.83, 22.89], [140.23, 4.23, 0.38, 20.75], [207.71, 4.37, 0.27, 15.31], [312.71, 3.93, 0.04, 14.91], [470.2, 4.35, 0.01, 12.35]], "highest_potential_energy": {"eV": 32.7, "as_percent_of_the_kick": 92, "fs": 6.3, "the_struck_atom's_distance_from_its_site_Å": 0.98}, "most_kinetic_energy_of_another_atom": {"element": "Hf", "eV": 8.81, "fs": 10.6}, "closest_approaches_Å": {"Hf–Hf": 2.66, "Hf–O": 1.18, "O–O": 1.56}, "error_of_the_PAW_files_for_two_free_atoms_that_close_as_percent_of_the_kick": {"Hf–O": 8.7, "O–O": 0.2}}, "what_it_leaves_in_r²SCAN": {"kick_eV": 35.7, "the_struck_atom_ends": "on another site of its own element, 4.4 Å from its start", "empty_sites": [{"element": "O", "from_the_struck_atom's_site_Å": 0.0}], "atoms_out_of_place": 2, "those_atoms": [{"atom": "another O (number 71)", "moved_Å": 1.98, "nearest_site": "O", "from_that_site_Å": 1.02, "from_the_nearest_empty_site_or_its_periodic_image_Å": 4.13, "neighbours_Å": [["Hf", 2.11], ["Hf", 2.13], ["Hf", 2.17], ["Hf", 2.53]]}, {"atom": "another O (number 80)", "moved_Å": 1.41, "nearest_site": "O", "from_that_site_Å": 1.41, "from_the_nearest_empty_site_or_its_periodic_image_Å": 4.58, "neighbours_Å": [["Hf", 1.98], ["Hf", 2.08], ["Hf", 2.2]]}], "atoms_that_took_a_like_atom's_site": 1, "stored_energy_eV": 4.92, "stored_as_percent_of_the_kick": 14}, "energies_by_method": {"about": "Single points in VASP, without spin, on the r²SCAN structures from the kick of 35.7 eV, each less the perfect cell's energy in the same method. They show how far the methods agree on the energies behind the threshold, and aren't thresholds themselves.", "potential_energy_of_its_highest_frame": {"r²SCAN": {"eV": 32.7}, "PBEsol": {"eV": 32.27, "percent_over_r²SCAN": -1.3}, "RPBE": {"eV": 32.86, "percent_over_r²SCAN": 0.5}, "HSE06": {"eV": 32.82, "percent_over_r²SCAN": 0.4}, "with_other_settings": {"r²SCAN on four k-points": {"eV": 32.7, "percent_over_r²SCAN": 0.0}, "r²SCAN at 900 eV, with the PAW files Hf_sv_GW, O_h_GW": {"eV": 31.94, "percent_over_r²SCAN": -2.3}}, "the_methods_agree_on_its_sign": true}, "energy_stored_in_the_relaxed_damage": {"r²SCAN": {"eV": 4.92}, "PBEsol": {"eV": 4.74, "percent_over_r²SCAN": -3.6}, "RPBE": {"eV": 4.78, "percent_over_r²SCAN": -2.7}, "HSE06": {"eV": 5.09, "percent_over_r²SCAN": 3.5}, "with_other_settings": {"r²SCAN on four k-points": {"eV": 4.91, "percent_over_r²SCAN": -0.1}, "r²SCAN at 900 eV, with the PAW files Hf_sv_GW, O_h_GW": {"eV": 5.09, "percent_over_r²SCAN": 3.5}}, "the_methods_agree_on_its_sign": true}, "spin": "In r²SCAN, a start from parallel moments on the atoms around the damage finds no lower state with spin."}, "projectiles_from_r²SCAN's_threshold_for_any_damage": {"about": "The least energy with which each could hand a free atom of this element 34.2 eV, in one head-on collision. These aren't a real ion's thresholds: it loses energy on its way in and pushes on several atoms at once, but in a compound can hand on more by way of another element's atom.", "ions_eV": {"H": 153.0, "He": 53.4, "B": 35.5, "F": 34.5, "Ar": 41.9, "As": 59.0, "Xe": 88.3}, "electron_keV": 207.0}, "doubts": ["Some of these results are doubtful; see the notes after them."], "structures": {"about": "Lengths are in Å, positions are Cartesian, and atoms are counted from 0.", "primitive_cell": {"symbols": ["Hf", "Hf", "Hf", "Hf", "O", "O", "O", "O", "O", "O", "O", "O"], "cell": [[5.0915, 0.0, -0.0104], [0.0, 5.1587, 0.0], [-0.8572, 0.0, 5.1976]], "positions": [[0.4599, 0.216, 4.1151], [3.7744, 4.9427, 1.0721], [3.3457, 2.7954, 3.6709], [0.8885, 2.3634, 1.5163], [0.2476, 3.8289, 0.1092], [3.9866, 1.3299, 5.078], [4.4152, 1.2495, 2.4792], [-0.181, 3.9092, 2.708], [2.0543, 0.856, 0.8077], [2.1799, 4.3027, 4.3795], [2.6085, 3.4354, 1.7807], [1.6257, 1.7234, 3.4065]]}, "struck_atom_of_the_primitive_cell": 4, "supercell_in_primitive_vectors": [[2, 0, 2], [1, -1, -2], [2, 2, 0]], "struck_atom_of_the_supercell": {"number": 4, "starts_at": [0.249, 3.829, 0.11]}, "supercell_after_the_kick_of_35.7_eV": {"symbols": ["Hf", "Hf", "Hf", "Hf", "O", "O", "O", "O", "O", "O", "O", "O", "Hf", "Hf", "Hf", "Hf", "O", "O", "O", "O", "O", "O", "O", "O", "Hf", "Hf", "Hf", "Hf", "O", "O", "O", "O", "O", "O", "O", "O", "Hf", "Hf", "Hf", "Hf", "O", "O", "O", "O", "O", "O", "O", "O", "Hf", "Hf", "Hf", "Hf", "O", "O", "O", "O", "O", "O", "O", "O", "Hf", "Hf", "Hf", "Hf", "O", "O", "O", "O", "O", "O", "O", "O", "Hf", "Hf", "Hf", "Hf", "O", "O", "O", "O", "O", "O", "O", "O", "Hf", "Hf", "Hf", "Hf", "O", "O", "O", "O", "O", "O", "O", "O", "Hf", "Hf", "Hf", "Hf", "O", "O", "O", "O", "O", "O", "O", "O", "Hf", "Hf", "Hf", "Hf", "O", "O", "O", "O", "O", "O", "O", "O", "Hf", "Hf", "Hf", "Hf", "O", "O", "O", "O", "O", "O", "O", "O", "Hf", "Hf", "Hf", "Hf", "O", "O", "O", "O", "O", "O", "O", "O", "Hf", "Hf", "Hf", "Hf", "O", "O", "O", "O", "O", "O", "O", "O", "Hf", "Hf", "Hf", "Hf", "O", "O", "O", "O", "O", "O", "O", "O", "Hf", "Hf", "Hf", "Hf", "O", "O", "O", "O", "O", "O", "O", "O", "Hf", "Hf", "Hf", "Hf", "O", "O", "O", "O", "O", "O", "O", "O"], "cell": [[8.4685, 0.0, 10.3744], [6.806, -5.1587, -10.4056], [10.183, 10.3175, -0.0208]], "positions": [[0.43, 0.17, 4.17], [3.8, 4.94, 1.06], [3.38, 2.81, 3.67], [0.94, 2.3, 1.68], [-2.46, 6.53, -2.16], [3.98, 1.34, 5.07], [4.41, 1.25, 2.47], [-0.16, 3.95, 2.56], [2.06, 0.83, 0.84], [2.16, 4.28, 4.37], [2.57, 3.46, 1.78], [1.65, 1.68, 3.45], [6.43, 0.2, -1.09], [9.73, 4.94, -4.13], [9.31, 2.8, -1.52], [6.85, 2.37, -3.68], [6.2, 3.85, -5.06], [10.0, 1.28, -0.14], [10.36, 1.26, -2.74], [5.77, 3.92, -2.49], [8.02, 0.87, -4.41], [8.16, 4.33, -0.85], [8.57, 3.44, -3.41], [7.59, 1.73, -1.78], [5.57, 0.22, 4.09], [8.89, 4.94, 1.07], [8.47, 2.79, 3.67], [6.01, 2.35, 1.5], [5.35, 3.83, 0.09], [9.09, 1.33, 5.07], [9.42, 1.29, 2.47], [4.9, 3.89, 2.67], [7.16, 0.84, 0.8], [7.27, 4.29, 4.36], [7.69, 3.45, 1.75], [6.71, 1.74, 3.39], [4.67, 0.22, 9.3], [7.99, 4.98, 6.25], [7.46, 2.79, 8.77], [5.08, 2.36, 6.66], [4.48, 3.84, 5.26], [8.31, 1.67, 10.31], [8.63, 1.26, 7.68], [4.06, 3.91, 7.87], [6.32, 0.9, 5.98], [6.5, 4.27, 9.76], [6.77, 3.51, 6.96], [5.8, 1.72, 8.55], [5.58, 5.38, 4.05], [8.83, 10.1, 1.08], [8.43, 7.94, 3.65], [5.98, 7.51, 1.48], [5.35, 8.99, 0.08], [9.08, 6.51, 5.06], [9.51, 6.43, 2.46], [4.9, 9.04, 2.68], [7.17, 6.03, 0.77], [7.24, 9.41, 4.4], [7.7, 8.62, 1.75], [6.74, 6.86, 3.31], [11.51, 0.25, -1.16], [14.76, 4.91, -4.09], [14.22, 2.65, -1.46], [11.92, 2.33, -3.78], [11.27, 3.83, -5.14], [15.12, 1.14, -0.1], [15.5, 1.26, -2.75], [10.88, 3.89, -2.5], [13.18, 0.96, -4.61], [13.16, 4.24, -0.8], [13.59, 3.44, -3.36], [12.6, 1.58, 0.16], [10.74, 0.25, 3.97], [13.95, 4.93, 1.08], [13.5, 2.87, 3.75], [11.16, 2.33, 1.55], [10.42, 3.82, 0.11], [14.18, 1.33, 5.09], [14.53, 1.32, 2.52], [9.99, 3.94, 2.71], [11.74, 0.38, 2.01], [12.44, 4.48, 4.38], [12.77, 3.52, 1.9], [11.65, 2.06, 3.72], [9.8, 0.26, 9.31], [13.1, 4.99, 6.28], [12.7, 2.79, 8.84], [10.25, 2.33, 6.68], [9.56, 3.86, 5.37], [13.32, 1.32, 10.25], [13.75, 1.25, 7.67], [9.09, 3.9, 8.08], [11.36, 0.78, 6.03], [11.47, 4.25, 9.57], [11.94, 3.44, 6.94], [10.98, 1.72, 8.57], [11.5, 5.37, -1.09], [14.82, 10.1, -4.14], [14.38, 7.94, -1.55], [11.93, 7.53, -3.71], [11.31, 8.98, -5.13], [15.01, 6.46, -0.14], [15.44, 6.38, -2.73], [10.9, 9.09, -2.51], [13.05, 5.98, -4.39], [13.21, 9.47, -0.86], [13.68, 8.54, -3.47], [12.67, 6.87, -1.8], [10.65, 5.39, 4.1], [13.98, 10.09, 1.05], [13.54, 7.96, 3.65], [11.08, 7.54, 1.5], [10.42, 9.08, 0.11], [14.19, 6.52, 5.07], [14.58, 6.42, 2.46], [9.99, 9.06, 2.71], [12.24, 6.02, 0.8], [12.35, 9.45, 4.36], [12.8, 8.6, 1.75], [11.79, 6.92, 3.4], [9.89, 5.49, 9.24], [13.1, 10.1, 6.24], [12.72, 7.98, 8.84], [10.2, 7.56, 6.69], [9.55, 9.0, 5.31], [13.32, 6.49, 10.24], [13.77, 6.44, 7.66], [9.09, 9.02, 7.93], [11.36, 6.03, 6.03], [11.49, 9.44, 9.56], [11.94, 8.62, 6.96], [11.01, 6.92, 8.56], [15.71, 0.21, 4.08], [19.03, 4.93, 1.04], [18.6, 2.79, 3.62], [16.14, 2.32, 1.5], [15.46, 3.74, 0.11], [19.26, 1.31, 5.02], [19.7, 1.24, 2.42], [15.12, 3.92, 2.71], [17.4, 0.89, 0.74], [17.43, 4.28, 4.36], [17.86, 3.42, 1.75], [16.9, 1.67, 3.36], [16.56, 5.33, -1.11], [19.89, 10.09, -4.18], [19.47, 7.95, -1.56], [17.01, 7.51, -3.71], [16.42, 8.97, -5.15], [20.1, 6.48, -0.16], [20.52, 6.41, -2.77], [15.96, 9.06, -2.53], [18.18, 6.0, -4.41], [18.34, 9.47, -0.86], [18.73, 8.58, -3.46], [17.74, 6.87, -1.8], [15.74, 5.38, 4.09], [19.1, 10.1, 1.05], [18.62, 7.95, 3.64], [16.17, 7.51, 1.48], [15.52, 8.97, 0.07], [19.25, 6.48, 5.04], [19.68, 6.38, 2.45], [15.1, 9.07, 2.67], [17.3, 5.97, 0.79], [17.45, 9.46, 4.33], [17.88, 8.58, 1.72], [16.89, 6.88, 3.37], [14.91, 5.39, 9.27], [18.24, 10.12, 6.21], [17.79, 7.99, 8.83], [15.34, 7.55, 6.67], [14.68, 9.02, 5.27], [18.42, 6.54, 10.24], [18.83, 6.41, 7.65], [14.26, 9.09, 7.86], [16.5, 6.03, 5.99], [16.64, 9.54, 9.52], [17.06, 8.62, 6.93], [16.06, 6.93, 8.58], [20.81, 5.35, 4.08], [23.71, 10.33, 1.21], [23.7, 7.92, 3.62], [21.24, 7.52, 1.48], [20.67, 8.97, 0.05], [24.33, 6.47, 5.06], [24.79, 6.37, 2.48], [20.13, 9.02, 2.66], [22.39, 5.99, 0.77], [22.62, 9.49, 4.32], [23.02, 8.45, 1.74], [21.97, 6.88, 3.41]]}}, "notes_on_the_results": {"doubts": ["At 32.6 eV a Hf–O distance fell to 1.20 Å, where these PAW files put two free atoms' energy 2.7 eV (8% of the kick) over that with all electrons.", "At 35.7 eV a Hf–O distance fell to 1.18 Å, where these PAW files put two free atoms' energy 3.1 eV (9% of the kick) over that with all electrons."]}, "run_times": ["r²SCAN relaxation of the crystal's own cell in VASP (12 atoms): 1,256 s on 16 vCPUs (AMD EPYC).", "r²SCAN relaxation in VASP (192 atoms): 913 s on 32 vCPUs (AMD EPYC).", "a leg of a r²SCAN trajectory in VASP, 14 runs (192 atoms): 476 to 7,418 s each on 32 vCPUs (AMD EPYC, Intel Xeon).", "r²SCAN relaxation after a trajectory, in VASP (192 atoms): 980 s on 32 vCPUs (Intel Xeon).", "single points in VASP (r²SCAN, PBEsol, RPBE), 3 runs (192 atoms): 350 to 451 s each on 32 vCPUs (AMD EPYC, Intel Xeon).", "single point in VASP (r²SCAN), 7 runs (192 atoms): 295 to 1,324 s each on 32 vCPUs (AMD EPYC, Intel Xeon).", "single points in VASP (r²SCAN, HSE06), 3 runs (192 atoms): 2,275 to 2,630 s each on 32 vCPUs (AMD EPYC, Intel Xeon).", "r²SCAN single point in VASP, with Bader's charges by critic2 (192 atoms): 284 s on 32 vCPUs (AMD EPYC)."]}